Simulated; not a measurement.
{"series": "Hyperfine couplings: added H atoms in amorphous In–Ga–Zn oxides in which Zn is 1/2 of the cations", "what_changes": "how much of the rest is Ga, in place of In, and the rate of cooling where the members' names differ in it", "about": "These values are gathered from the members' own records, and the series may have further members that aren't given here. A pair of members is compared in the methods that have both. The methods disagree on it if two put it in opposite orders, each by more than any stated margin, and it's otherwise too close to tell if one is within that margin. Signs are counted likewise. A percentage is null where the mean size is within the margin. Agreement between methods doesn't show that they're right.", "quantities": [{"quantity": "the mean over a film of the standard deviation of the whole ESR pattern at charge 0 (with a neutral H atom or a hole on O), in mT", "methods_and_checks": ["Plane-wave PAW DFT in VASP 6.6.1, with the potentials In_d, Ga_d_GW, Zn, O and H, at 450 eV, in a periodic amorphous cell of about 72 metal atoms, made self-consistent at the one k-point (¼, ¼, ¼). Each run begins with a rough one in PBEsol, which in a charged cell gives a BRMIX warning, as it starts from neutral atoms. Every run is a single point at a structure that r²SCAN relaxed in our DFT code, in a cell that a learned potential had quenched. A defect's structure is a minimum from a search about one site. It needn't be the lowest there, nor its charge the stable one. The cell has one defect for about 100 O, and a uniform background cancels any charge. Its O are matched to the perfect film's by the least movement, which also names any vacant site, and a distance from the defect is from the nearest of that site and its H. r²SCAN and LAK are meta-GGAs, and HSE06 is a screened hybrid. A hyperfine coupling, as ESR or ENDOR sees it, is between the cell's one unpaired electron and a nucleus, with the atoms at rest, scalar relativity and no spin–orbit coupling. It has an isotropic (Fermi contact) part and a dipolar one, and its principal values include both. The core's polarisation is included for O, and left out for the metals. The nuclear g-factors are 5.586 for ¹H, −0.758 for ¹⁷O, 1.231 for ¹¹⁵In, 1.344 for ⁶⁹Ga and 0.350 for ⁶⁷Zn, from PySCF's table. An atom's spin is that within its own sphere, so the atoms' spins add up to less than one, and H's small sphere holds only about 37% of a neutral H atom's. The spread is the share of the atoms over which the spin lies, by the participation ratio of their spins' sizes. The pattern's standard deviation is that in field of all the ESR lines together, resolved splittings included, from the couplings of all the cell's In, Ga and H, taken as those isotopes, over all directions, at a g of 2 and in a much greater field. It isn't one line's width, and where one nucleus gives most of it, ESR may see separate lines. In, Ga and Zn count as bonded to O within 2.65, 2.35 and 2.5 Å, and to H within 2.45, 2.2 and 2.25, and H to O within 1.3. Such a form is almost never the stable one, and many sites have none. Of about 2,100, 99% lay over the mean of the two neighbouring charges in HSE06, and a neutral H atom by 1.7 to 3.2 eV. In eight small radicals in r²SCAN, each element's largest principal values were on average within 3% of those of PySCF with all electrons. In another, whose spin lies in a p orbital of O, r²SCAN's isotropic part there was 50% too large, and HSE06's 4%. At a Zn with spin in its d shell, the core's term that is left out can exceed the isotropic coupling. In six defects' cells in r²SCAN, four k-points moved the largest isotropic coupling by at most 3%, though in three the gap closed, so a larger cell, which wasn't tried, might not hold the electron so. LAK's and HSE06's values are at r²SCAN's structure, and would differ at their own. No second code has repeated a film. Against the largest principal values at ten nuclei, of interstitial Zn in ZnSe, H in CaF₂, muonium in MgO and the radicals ZnH, GaO and InO, HSE06's median miss was 5%, with eight within 30%, which passes our bars of 15% and three quarters. r²SCAN's was 5%, and LAK's 6%. But the only Ga and In among them, in GaO and InO, were 46 and 68% too small in HSE06, 30 and 44% in r²SCAN, and 10 and 12% in LAK. We found no measured coupling of a vacancy, or in a film. Sites with no such form, which can be most of them, give no value. Two sites that lead to one form count once, and a quantity is over those that have it in all its methods. The methods share their atoms, so they can agree on a difference that is only the sample's scatter."], "members": [{"member": "In:Ga:Zn = 1:0:1, cooled at 10 K/ps", "note": "Over 10 values, with a standard error of about 1.4. In 8, the form relaxes to another structure in HSE06, and ionises.", "r²SCAN": 17.2, "LAK": 16.9, "HSE06": 20.1}, {"member": "In:Ga:Zn = 5:1:6, cooled at 10 K/ps", "note": "Over 10 values, with a standard error of about 1.5. In 9, the form relaxes to another structure in HSE06, and ionises.", "r²SCAN": 15.2, "LAK": 15.0, "HSE06": 18.0}, {"member": "In:Ga:Zn = 2:1:3, cooled at 10 K/ps", "note": "Over 4 values, with a standard error of about 2.3. In 4, the form relaxes to another structure in HSE06, and ionises.", "r²SCAN": 13.9, "LAK": 13.5, "HSE06": 16.7}, {"member": "In:Ga:Zn = 1:1:2, cooled at 30 K/ps", "note": "Over 10 values, with a standard error of about 1.3. In 6, the form relaxes to another structure in HSE06, and ionises. In 2, the form relaxes to another structure in HSE06.", "r²SCAN": 17.3, "LAK": 17.0, "HSE06": 19.8}, {"member": "In:Ga:Zn = 0:1:1, cooled at 10 K/ps", "note": "Over 8 values, with a standard error of about 0.8. In 2, the form relaxes to another structure in HSE06. In 3, the form relaxes to another structure in HSE06, and ionises.", "r²SCAN": 14.5, "LAK": 14.3, "HSE06": 16.6}], "agreement": {"margin": 3.2, "all methods": {"on_each_member's_sign": {"agree": 5, "disagree": 0}, "on_each_pair's_order": {"agree": 1, "disagree": 0, "too_close_to_tell": 9}}, "LAK against r²SCAN": {"on_each_member's_sign": {"agree": 5, "disagree": 0}, "on_each_pair's_order": {"agree": 2, "disagree": 0, "too_close_to_tell": 8}, "mean_difference": -0.28, "mean_absolute_difference_as_percent_of_the_mean_size": 1.8, "mean_absolute_difference_in_changes_between_members_as_percent_of_their_mean_size": null}, "HSE06 against r²SCAN": {"on_each_member's_sign": {"agree": 5, "disagree": 0}, "on_each_pair's_order": {"agree": 1, "disagree": 0, "too_close_to_tell": 9}, "mean_difference": 2.62, "mean_absolute_difference_as_percent_of_the_mean_size": 16.8, "mean_absolute_difference_in_changes_between_members_as_percent_of_their_mean_size": null}}}, {"quantity": "the mean over a film of ¹H's isotropic coupling at an H that isn't a hydroxyl's at charge 0 (with a neutral H atom or a hole on O), in MHz", "methods_and_checks": ["Plane-wave PAW DFT in VASP 6.6.1, with the potentials In_d, Ga_d_GW, Zn, O and H, at 450 eV, in a periodic amorphous cell of about 72 metal atoms, made self-consistent at the one k-point (¼, ¼, ¼). Each run begins with a rough one in PBEsol, which in a charged cell gives a BRMIX warning, as it starts from neutral atoms. Every run is a single point at a structure that r²SCAN relaxed in our DFT code, in a cell that a learned potential had quenched. A defect's structure is a minimum from a search about one site. It needn't be the lowest there, nor its charge the stable one. The cell has one defect for about 100 O, and a uniform background cancels any charge. Its O are matched to the perfect film's by the least movement, which also names any vacant site, and a distance from the defect is from the nearest of that site and its H. r²SCAN and LAK are meta-GGAs, and HSE06 is a screened hybrid. A hyperfine coupling, as ESR or ENDOR sees it, is between the cell's one unpaired electron and a nucleus, with the atoms at rest, scalar relativity and no spin–orbit coupling. It has an isotropic (Fermi contact) part and a dipolar one, and its principal values include both. The core's polarisation is included for O, and left out for the metals. The nuclear g-factors are 5.586 for ¹H, −0.758 for ¹⁷O, 1.231 for ¹¹⁵In, 1.344 for ⁶⁹Ga and 0.350 for ⁶⁷Zn, from PySCF's table. An atom's spin is that within its own sphere, so the atoms' spins add up to less than one, and H's small sphere holds only about 37% of a neutral H atom's. The spread is the share of the atoms over which the spin lies, by the participation ratio of their spins' sizes. The pattern's standard deviation is that in field of all the ESR lines together, resolved splittings included, from the couplings of all the cell's In, Ga and H, taken as those isotopes, over all directions, at a g of 2 and in a much greater field. It isn't one line's width, and where one nucleus gives most of it, ESR may see separate lines. In, Ga and Zn count as bonded to O within 2.65, 2.35 and 2.5 Å, and to H within 2.45, 2.2 and 2.25, and H to O within 1.3. Such a form is almost never the stable one, and many sites have none. Of about 2,100, 99% lay over the mean of the two neighbouring charges in HSE06, and a neutral H atom by 1.7 to 3.2 eV. In eight small radicals in r²SCAN, each element's largest principal values were on average within 3% of those of PySCF with all electrons. In another, whose spin lies in a p orbital of O, r²SCAN's isotropic part there was 50% too large, and HSE06's 4%. At a Zn with spin in its d shell, the core's term that is left out can exceed the isotropic coupling. In six defects' cells in r²SCAN, four k-points moved the largest isotropic coupling by at most 3%, though in three the gap closed, so a larger cell, which wasn't tried, might not hold the electron so. LAK's and HSE06's values are at r²SCAN's structure, and would differ at their own. No second code has repeated a film. Against the largest principal values at ten nuclei, of interstitial Zn in ZnSe, H in CaF₂, muonium in MgO and the radicals ZnH, GaO and InO, HSE06's median miss was 5%, with eight within 30%, which passes our bars of 15% and three quarters. r²SCAN's was 5%, and LAK's 6%. But the only Ga and In among them, in GaO and InO, were 46 and 68% too small in HSE06, 30 and 44% in r²SCAN, and 10 and 12% in LAK. We found no measured coupling of a vacancy, or in a film. Sites with no such form, which can be most of them, give no value. Two sites that lead to one form count once, and a quantity is over those that have it in all its methods. The methods share their atoms, so they can agree on a difference that is only the sample's scatter."], "members": [{"member": "In:Ga:Zn = 1:0:1, cooled at 10 K/ps", "note": "Over 10 values, with a standard error of about 38. In 8, the form relaxes to another structure in HSE06, and ionises.", "r²SCAN": 671.0, "LAK": 655.0, "HSE06": 793.0}, {"member": "In:Ga:Zn = 5:1:6, cooled at 10 K/ps", "note": "Over 10 values, with a standard error of about 56. In 9, the form relaxes to another structure in HSE06, and ionises.", "r²SCAN": 603.0, "LAK": 588.0, "HSE06": 717.0}, {"member": "In:Ga:Zn = 2:1:3, cooled at 10 K/ps", "note": "Over 4 values, with a standard error of about 117. In 4, the form relaxes to another structure in HSE06, and ionises.", "r²SCAN": 617.0, "LAK": 607.0, "HSE06": 732.0}, {"member": "In:Ga:Zn = 1:1:2, cooled at 30 K/ps", "note": "Over 10 values, with a standard error of about 74. In 6, the form relaxes to another structure in HSE06, and ionises. In 2, the form relaxes to another structure in HSE06.", "r²SCAN": 758.0, "LAK": 747.0, "HSE06": 849.0}, {"member": "In:Ga:Zn = 0:1:1, cooled at 10 K/ps", "note": "Over 8 values, with a standard error of about 44. In 2, the form relaxes to another structure in HSE06. In 3, the form relaxes to another structure in HSE06, and ionises.", "r²SCAN": 805.0, "LAK": 794.0, "HSE06": 923.0}], "agreement": {"margin": 165.0, "all methods": {"on_each_member's_sign": {"agree": 5, "disagree": 0}, "on_each_pair's_order": {"agree": 2, "disagree": 0, "too_close_to_tell": 8}}, "LAK against r²SCAN": {"on_each_member's_sign": {"agree": 5, "disagree": 0}, "on_each_pair's_order": {"agree": 2, "disagree": 0, "too_close_to_tell": 8}, "mean_difference": -12.6, "mean_absolute_difference_as_percent_of_the_mean_size": 1.8, "mean_absolute_difference_in_changes_between_members_as_percent_of_their_mean_size": null}, "HSE06 against r²SCAN": {"on_each_member's_sign": {"agree": 5, "disagree": 0}, "on_each_pair's_order": {"agree": 2, "disagree": 0, "too_close_to_tell": 8}, "mean_difference": 112.0, "mean_absolute_difference_as_percent_of_the_mean_size": 16.2, "mean_absolute_difference_in_changes_between_members_as_percent_of_their_mean_size": null}}}, {"quantity": "the mean over a film of ⁶⁷Zn's isotropic coupling at the metal with the most spin at charge 0 (with a neutral H atom or a hole on O), in MHz", "methods_and_checks": ["Plane-wave PAW DFT in VASP 6.6.1, with the potentials In_d, Ga_d_GW, Zn, O and H, at 450 eV, in a periodic amorphous cell of about 72 metal atoms, made self-consistent at the one k-point (¼, ¼, ¼). Each run begins with a rough one in PBEsol, which in a charged cell gives a BRMIX warning, as it starts from neutral atoms. Every run is a single point at a structure that r²SCAN relaxed in our DFT code, in a cell that a learned potential had quenched. A defect's structure is a minimum from a search about one site. It needn't be the lowest there, nor its charge the stable one. The cell has one defect for about 100 O, and a uniform background cancels any charge. Its O are matched to the perfect film's by the least movement, which also names any vacant site, and a distance from the defect is from the nearest of that site and its H. r²SCAN and LAK are meta-GGAs, and HSE06 is a screened hybrid. A hyperfine coupling, as ESR or ENDOR sees it, is between the cell's one unpaired electron and a nucleus, with the atoms at rest, scalar relativity and no spin–orbit coupling. It has an isotropic (Fermi contact) part and a dipolar one, and its principal values include both. The core's polarisation is included for O, and left out for the metals. The nuclear g-factors are 5.586 for ¹H, −0.758 for ¹⁷O, 1.231 for ¹¹⁵In, 1.344 for ⁶⁹Ga and 0.350 for ⁶⁷Zn, from PySCF's table. An atom's spin is that within its own sphere, so the atoms' spins add up to less than one, and H's small sphere holds only about 37% of a neutral H atom's. The spread is the share of the atoms over which the spin lies, by the participation ratio of their spins' sizes. The pattern's standard deviation is that in field of all the ESR lines together, resolved splittings included, from the couplings of all the cell's In, Ga and H, taken as those isotopes, over all directions, at a g of 2 and in a much greater field. It isn't one line's width, and where one nucleus gives most of it, ESR may see separate lines. In, Ga and Zn count as bonded to O within 2.65, 2.35 and 2.5 Å, and to H within 2.45, 2.2 and 2.25, and H to O within 1.3. Such a form is almost never the stable one, and many sites have none. Of about 2,100, 99% lay over the mean of the two neighbouring charges in HSE06, and a neutral H atom by 1.7 to 3.2 eV. In eight small radicals in r²SCAN, each element's largest principal values were on average within 3% of those of PySCF with all electrons. In another, whose spin lies in a p orbital of O, r²SCAN's isotropic part there was 50% too large, and HSE06's 4%. At a Zn with spin in its d shell, the core's term that is left out can exceed the isotropic coupling. In six defects' cells in r²SCAN, four k-points moved the largest isotropic coupling by at most 3%, though in three the gap closed, so a larger cell, which wasn't tried, might not hold the electron so. LAK's and HSE06's values are at r²SCAN's structure, and would differ at their own. No second code has repeated a film. Against the largest principal values at ten nuclei, of interstitial Zn in ZnSe, H in CaF₂, muonium in MgO and the radicals ZnH, GaO and InO, HSE06's median miss was 5%, with eight within 30%, which passes our bars of 15% and three quarters. r²SCAN's was 5%, and LAK's 6%. But the only Ga and In among them, in GaO and InO, were 46 and 68% too small in HSE06, 30 and 44% in r²SCAN, and 10 and 12% in LAK. We found no measured coupling of a vacancy, or in a film. Sites with no such form, which can be most of them, give no value. Two sites that lead to one form count once, and a quantity is over those that have it in all its methods. The methods share their atoms, so they can agree on a difference that is only the sample's scatter."], "members": [{"member": "In:Ga:Zn = 1:0:1, cooled at 10 K/ps", "note": "Over 10 values, with a standard error of about 5. In 8, the form relaxes to another structure in HSE06, and ionises.", "r²SCAN": -41.0, "LAK": -42.0, "HSE06": -46.0}, {"member": "In:Ga:Zn = 5:1:6, cooled at 10 K/ps", "note": "Over 9 values, with a standard error of about 8. In 9, the form relaxes to another structure in HSE06, and ionises.", "r²SCAN": -40.0, "LAK": -39.0, "HSE06": -47.0}, {"member": "In:Ga:Zn = 2:1:3, cooled at 10 K/ps", "note": "Over 4 values, with a standard error of about 18. In 4, the form relaxes to another structure in HSE06, and ionises.", "r²SCAN": -19.0, "LAK": -19.0, "HSE06": -23.0}, {"member": "In:Ga:Zn = 1:1:2, cooled at 30 K/ps", "note": "Over 10 values, with a standard error of about 7. In 6, the form relaxes to another structure in HSE06, and ionises. In 2, the form relaxes to another structure in HSE06.", "r²SCAN": -37.0, "LAK": -38.0, "HSE06": -39.0}, {"member": "In:Ga:Zn = 0:1:1, cooled at 10 K/ps", "note": "Over 8 values, with a standard error of about 10. In 2, the form relaxes to another structure in HSE06. In 3, the form relaxes to another structure in HSE06, and ionises.", "r²SCAN": -24.0, "LAK": -26.0, "HSE06": -22.0}], "agreement": {"margin": 25.0, "all methods": {"on_each_member's_sign": {"agree": 3, "disagree": 0, "too_close_to_tell": 2}, "on_each_pair's_order": {"agree": 0, "disagree": 0, "too_close_to_tell": 10}}, "LAK against r²SCAN": {"on_each_member's_sign": {"agree": 3, "disagree": 0, "too_close_to_tell": 2}, "on_each_pair's_order": {"agree": 0, "disagree": 0, "too_close_to_tell": 10}, "mean_difference": -0.6, "mean_absolute_difference_as_percent_of_the_mean_size": 3.1, "mean_absolute_difference_in_changes_between_members_as_percent_of_their_mean_size": null}, "HSE06 against r²SCAN": {"on_each_member's_sign": {"agree": 3, "disagree": 0, "too_close_to_tell": 2}, "on_each_pair's_order": {"agree": 0, "disagree": 0, "too_close_to_tell": 10}, "mean_difference": -3.2, "mean_absolute_difference_as_percent_of_the_mean_size": 12.4, "mean_absolute_difference_in_changes_between_members_as_percent_of_their_mean_size": null}}}]}